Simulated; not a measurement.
{"formula": "Cd4OS3", "space_group": "Pmn2_1", "property": "dielectric response", "method": {"name": "r²SCAN perturbation theory, at 0 K", "program": "dft", "known_error": "In our tests against measurements, in r²SCAN, electronic permittivities of main-group and closed-shell compounds were typically 4% too high (65 crystals), and static ones under 20 were 4% off (85, mostly measured at room temperature)."}, "notes": ["In our tests on crystals that have gaps under 1.5 eV and no Pb or Bi, the electronic permittivity was up to 40% off.", "The indices and the reflectance, at normal incidence, hold well below the gap and above the vibrations, and the polarisability is by Clausius and Mossotti's relation. A single permittivity is a mean over directions, and the single index and the reflectance follow from the mean electronic permittivity. The principal indices are listed lowest first, and the birefringence is their spread.", "Tensors have x along a and y in the plane of a and b, and a Born tensor is that of the atom at its site's listed position, with a row for each direction of the field. An element's sites are numbered in the structure's order.", "The listed frequencies are harmonic, at Γ and transverse, with each degenerate set given once. Stability away from Γ wasn't calculated.", "The static permittivity is for a cell that keeps its shape, so it leaves out any part from a piezoelectric strain.", "The remaining notes are on the crystal's structure and ground state.", "The gap of an oxide of Zn, Cd, In or tetravalent Sn in r²SCAN is often half the real one."], "caution": "Some of these results are doubtful; see the notes after them.", "values": {"static_permittivity": 9.78, "electronic_permittivity": 5.58, "ionic_permittivity": 4.19, "refractive_index": 2.36, "principal_refractive_indices": [2.349, 2.359, 2.381], "birefringence": 0.033, "reflectance_below_the_gap": 0.164, "electronic_polarisability_Å3_per_formula_unit": 26.2, "static_permittivity_tensor": [[9.55, 0, 0], [0, 9.52, 0], [0, 0, 10.3]], "electronic_permittivity_tensor": [[5.52, 0, 0], [0, 5.57, 0], [0, 0, 5.67]], "born_charges_e": [{"site": "Cd1", "mean": 2.26, "tensor": [[2.15, 0, 0], [0, 2.32, -0.02], [0, -0.01, 2.32]]}, {"site": "Cd2", "mean": 2.23, "tensor": [[2.19, 0, 0], [0, 2.18, 0], [0, -0.01, 2.3]]}, {"site": "Cd3", "mean": 2.27, "tensor": [[2.28, -0.01, 0], [-0.01, 2.22, 0.02], [-0.02, 0, 2.31]]}, {"site": "O", "mean": -2.7, "tensor": [[-2.7, 0, 0], [0, -2.69, 0.02], [0, 0.05, -2.71]]}, {"site": "S1", "mean": -2.12, "tensor": [[-2.16, 0, 0], [0, -2.04, -0.15], [0, 0.07, -2.15]]}, {"site": "S2", "mean": -2.11, "tensor": [[-2.02, -0.14, 0.12], [0.04, -2.1, -0.07], [-0.07, 0.01, -2.19]]}], "infrared_active_frequencies_cm-1": [43, 54, 60, 61, 63, 71, 80, 81, 81, 87, 123, 129, 131, 136, 151, 166, 226, 232, 233, 244, 246, 261, 269, 276, 279, 282, 286, 290, 290, 299, 397, 398, 401, 407, 409], "permittivity_that_each_adds": [0.0, 0.0, 0.0, 0.0, 0.0, 0.0, 0.01, 0.01, 0.0, 0.03, 0.01, 0.01, 0.0, 0.0, 0.0, 0.0, 1.3, 1.11, 1.01, 0.01, 0.07, 0.0, 0.0, 0.0, 0.01, 0.01, 0.0, 0.01, 0.0, 0.0, 0.21, 0.07, 0.09, 0.13, 0.1], "other_optical_frequencies_cm-1": [41, 43, 62, 83, 117, 242, 250, 257, 282, 407], "highest_polar_longitudinal_frequency_cm-1": 433}, "structure": {"cell": {"a": 8.03, "b": 6.96, "c": 6.507}, "sites": [["Cd", "2a", 0, 0.1262, 0], ["Cd", "2a", 0, 0.8214, 0.4485], ["Cd", "4b", 0.2285, 0.6793, 0.0023], ["O", "2a", 0, 0.8263, 0.1096], ["S", "2a", 0, 0.1543, 0.6091], ["S", "4b", 0.2465, 0.3294, 0.1117]], "relaxed_in": "r²SCAN", "starting_structure": "a calculated one from the Alexandria database"}, "ground_state": {"method": "r²SCAN", "program": "dft", "energy_above_hull_meV_per_atom": 37, "magnetic_order": "none"}, "notes_on_the_results": {"notes": ["The k-mesh may be coarse for the vibrations. It wasn't refined further, since a small error in their forces would change the static permittivity by under 4%.", "The least direct gap is only 1.14 eV in r²SCAN, whose gaps are usually too narrow, so the electronic permittivity and the figures that follow from it may be too large. In our tests r²SCAN's ε∞ was 7% above measurement in GaAs, but 29% in Cu₂O, whose band edge has d states.", "Of the 4.19 that the ions add to the mean permittivity, 1.30 comes from the vibration at 226 cm⁻¹ (kinetic energy 80% S and 19% Cd), 1.11 from that at 232 cm⁻¹ (80% S and 19% Cd) and 1.01 from that at 233 cm⁻¹ (80% S and 19% Cd). The polar vibrations' mean frequency, weighted by what each adds and taken over inverse squares, is 243 cm⁻¹. That leaves out those under 226 cm⁻¹, which together add only 0.07.", "The lowest optical vibration's kinetic energy is 83% Cd and 17% S, and the highest one's 93% O."]}, "run_times": {"this_property": ["r²SCAN DFPT Γ-point phonons, permittivity and Born charges with their ground state (16 atoms, 72 k-points, 336-point k-mesh for the density and further k-points of its own for the field's response): 6.7 min on 16 vCPUs (AMD EPYC)."]}}